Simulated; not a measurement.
{"formula": "CaMg2MnS4", "space_group": "I4/mmm", "property": "band gap", "method": {"name": "HSE06, without phonons or spin–orbit coupling", "program": "dft", "known_error": "In our tests on eight chalcogenides of divalent manganese, HSE06 missed the measured gap by 0.3 eV on average, and was about 1 eV too narrow in the one oxide."}, "notes": ["Whether the gap is direct is judged in the zone of the magnetic cell, which is twice as large as the crystal's primitive cell and folds its bands.", "Excitations within a partly filled d shell can absorb light far below this gap.", "The remaining notes are on the crystal's structure and ground state.", "r²SCAN can choose the wrong magnetic order, or give one to a crystal that really has none."], "values": {"band_gap_eV": 3.01, "gap_type": "indirect", "least_direct_gap_eV": 3.54}, "structure": {"cell": {"a": 5.374, "c": 10.542}, "sites": [["Ca", "2a", 0, 0, 0], ["Mg", "4d", 0, 0.5, 0.25], ["Mn", "2b", 0, 0, 0.5], ["S", "4c", 0, 0.5, 0], ["S", "4e", 0, 0, 0.2623]], "relaxed_in": "r²SCAN", "starting_structure": "a calculated one from the Alexandria database"}, "ground_state": {"method": "r²SCAN", "program": "dft", "energy_above_hull_meV_per_atom": 61, "band_gap_eV": 2.35, "magnetic_order": "antiferromagnetic"}, "run_times": {"this_property": ["HSE06 single point with band energies (16 atoms, 36 k-points, bands at 5 k-points, spin-polarised): 41 s on 16 vCPUs (AMD EPYC)."]}}